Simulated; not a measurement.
{"formula": "Rb3WH7", "space_group": "Fmm2", "property": "magnetic ground state among collinear orders", "method": {"name": "r²SCAN", "program": "dft", "known_error": "On insulators without a U in our tests, it told rightly whether a magnet has a net moment or is an antiferromagnet in 124 of 135, missed measured ordered moments by 0.4 μB on average, and gave an order to 9 of 22 that really have none. Its competing phases and elements may have used any of our builds. Put on one zero, their energies agreed within 0.13 meV per atom in nine of ten, but about one magnetic run in fifty ended in another state."}, "notes": ["The moments are spins alone, and a site's is that within a sphere whose radius is about 0.4 of its atom's shortest bond.", "The values with spin–orbit coupling rest on a further run, with no atom moved and the spins started along c. All the others leave it out.", "The magnetic orders were compared without spin–orbit coupling, which is strong on W, and can change which is lowest."], "caution": "Some of these results are doubtful; see the notes after them.", "values": {"magnetic_order": "antiferromagnetic", "kind_of_order_is_decided_in_this_method": true, "net_moment_μB_per_formula_unit": 0.0, "site_moments_μB": {"W": [0.57, -0.57]}, "with_spin_orbit": {"sizes_of_spin_moments_μB": {"W": 0.56}}, "without_it_on_the_same_k_points": {"sizes_of_spin_moments_μB": {"W": 0.57}}, "list_of_orders": [{"order": "the ground state's order (spins opposed in all of the W–W pairs at 6.26 Å and all at 6.39 Å)", "energy_meV_per_magnetic_atom": -4.5}, {"order": "spins opposed in all of the W–W pairs at 6.26 Å and none at 6.39 Å", "energy_meV_per_magnetic_atom": -4.2}, {"order": "spins opposed in none of the W–W pairs at 6.26 Å and all at 6.39 Å", "energy_meV_per_magnetic_atom": -4.1}, {"order": "spins opposed in half of the W–W pairs at 6.26 Å and half at 6.39 Å", "energy_meV_per_magnetic_atom": -3.4}, {"order": "parallel spins", "energy_meV_per_magnetic_atom": 0}]}, "structure": {"cell": {"a": 8.974, "b": 9.329, "c": 8.738}, "sites": [["Rb", "4a", 0, 0, 0], ["Rb", "8b", 0.25, 0.25, 0.2327], ["W", "4a", 0, 0, 0.4771], ["H", "4a", 0, 0, 0.6846], ["H", "8c", 0, 0.1991, 0.4762], ["H", "8d", 0.1131, 0, 0.3107], ["H", "8d", 0.1923, 0, 0.5354]], "relaxed_in": "r²SCAN", "starting_structure": "a calculated one from the Alexandria database"}, "ground_state": {"method": "r²SCAN", "program": "dft", "energy_above_hull_meV_per_atom": 59}, "notes_on_the_results": {"notes": ["By their coarse meshes of k-points, the list's energies can be several meV off.", "Spins are opposed in all of the W–W pairs at 6.26 Å and in all at 6.39 Å. The spins form alternating (001) layers, 4.4 Å apart. With its spins parallel, the net moment is 2.00 μB per formula unit, which counts the spin outside the spheres too.", "This is the lowest state found from six collinear starts. The list's distances and energies, per W, are from rougher runs with fewer k-points, on the structure relaxed from parallel spins. With the full k-points, and relaxed only where that promised a gain, this state lies 4.4 meV per W below parallel spins. Relaxing this order promised next to no gain, so its structure is the one to which the parallel start relaxed. The list leaves out the state without moments, which lies at +1018.", "Without a U, the gap in r²SCAN of a compound with moments on an open d shell can be several times too narrow."]}}